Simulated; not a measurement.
{"formula": "C2H3CuN4S", "space_group": "P2_1/c", "property": "spin–orbit splittings at the band edges", "method": {"name": "r²SCAN with spin–orbit coupling", "program": "dft", "known_error": "In our tests on 11 semiconductors with no atom heavier than tellurium, r²SCAN's split-off energies were typically 5% under the measured ones (in Carrier and Wei, arXiv:cond-mat/0403409), while its gaps are usually too narrow, and its spin splittings have had only one test against measurement (Sakano et al., arXiv:1205.3005)."}, "notes": ["The bands, and so the gap, were made self-consistent with spin–orbit coupling, with no atom moved.", "The crystal has an inversion, which with time reversal keeps every level twofold, so no band's spins are split.", "Coordinates of k are in the reciprocal axes of the conventional cell.", "The remaining notes are on the crystal's structure and ground state.", "Another structure of this formula may hold other molecules, as an isomer does, and then isn't a form of the same compound.", "r²SCAN+rVV10 puts Cu's and Ag's filled d levels too high, so such a compound's gap is typically 0.6 to 1.1 eV too narrow, and can close."], "structure": {"cell": {"a": 7.529, "b": 6.457, "c": 10.766, "beta": 117.52}, "sites": [["Cu", "4e", 0.0085, 0.0929, 0.1583], ["C", "4e", 0.2134, 0.0156, 0.4648], ["C", "4e", 0.4313, 0.6934, 0.6193], ["N", "4e", 0.0738, 0.1892, 0.9168], ["N", "4e", 0.1214, 0.1497, 0.359], ["N", "4e", 0.1345, 0.2299, 0.0509], ["N", "4e", 0.223, 0.0847, 0.5841], ["H", "4e", 0.33, 0.6835, 0.6656], ["H", "4e", 0.447, 0.1991, 0.3228], ["H", "4e", 0.4925, 0.5408, 0.6186], ["S", "4e", 0.2963, 0.7244, 0.9389]], "relaxed_in": "r²SCAN+rVV10", "starting_structure": "a measured one from the Crystallography Open Database"}, "values": {"r²SCAN_gap_without_the_coupling_eV": 2.45, "r²SCAN_gap_with_the_coupling_eV": 2.45, "valence_top_at": "zone-boundary point k = (0.5, 0, 0)", "conduction_bottom_at": "near k = (0, 0.08, 0)", "valence_spin_splitting_meV": 0, "valence_spin_splitting_coefficient_α_eV_Å": 0, "conduction_spin_splitting_meV": 0, "conduction_spin_splitting_coefficient_α_eV_Å": 0}, "ground_state": {"method": "r²SCAN+rVV10", "program": "dft", "energy_above_hull_meV_per_atom": 314, "magnetic_order": "none"}, "notes_on_the_results": {"notes": ["Without the coupling, neither edge is a threefold level that lies clear of the other bands, so no split-off energy is given.", "The remaining notes are on the crystal's structure and ground state.", "Its volume ends 5% smaller than in the measured structure from which it began. The calculation leaves out thermal and zero-point expansion.", "Another structure of this formula, a measured one (COD 8107007) in space group P2_1/c too but with its atoms arranged differently, lies 28 meV per atom below the crystal."]}, "run_times": {"this_property": ["r²SCAN single point (44 atoms, 24 k-points): 16 s on 4 vCPUs (AMD EPYC).", "r²SCAN single point (44 atoms, 80 k-points): 11 s on 16 vCPUs (AMD EPYC).", "r²SCAN single point with band energies, 3 runs (44 atoms, 24 k-points): from 9 s (bands at 10 k-points) to 19 s (bands at 76 k-points) on 16 vCPUs (AMD EPYC), summing to 37 s.", "r²SCAN+SOC single point with band energies (44 atoms, 24 k-points, with a search for the band edges over many further k-points): 27 s on 16 vCPUs (AMD EPYC).", "Together these used 21 vCPU-minutes."]}}